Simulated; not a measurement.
{"property": "hyperfine couplings of a paramagnetic defect, as ESR and ENDOR would see them", "host": "β-Si₃N₄", "formula": "Si3N4", "defect": "B on a site of Si next to C on a site of Si", "symbol": "B_Si–C_Si", "charge": 0, "spin_S": "1/2", "method": "Every coupling is calculated by DFT, and not measured, in the plane-wave PAW program VASP 6.6.1 (a patched build), with the tensors as in Szász, Hornos, Marsman and Gali (Phys. Rev. B 88, 075202). Each is under its method's name: the screened hybrid HSE06; DD-PBE0, an unscreened hybrid with a share of 1/ε∞ = 0.248 of exact exchange (with ε∞ from r²SCAN in our DFT code); the meta-GGA r²SCAN; or the GGA PBEsol. With less exact exchange a trapped carrier tends to spread further. The cell has 168 sites, on r²SCAN's lattice from our DFT code, with the Γ point alone, a cutoff of 400 eV and the PAW files B, C, N and Si_GW. The starting structure and the spin came from an earlier search over sites, shapes and spins, in r²SCAN and HSE06 in our DFT code. HSE06 relaxed it at that spin, aiming at forces under 0.05 eV/Å. Each method was then made self-consistent at that one structure and spin, from HSE06's orbitals. The contact term includes VASP's perturbative term for the core's polarisation at B, C and N, which VASP finds with a GGA's potential in every method. It leaves out the frozen core's polarisation at Si. The calculation is scalar-relativistic, with no spin–orbit coupling, and so has no g shift and no orbital term. It has no vibrations either. Nuclear spins, moments and abundances are from EasySpin's table, after Stone (IAEA INDC(NDS)-0658 and 0650).", "lab_check": "For nuclei other than transition-metal guests' own, the method passed its check against 73 measured couplings of 45 centres: HSE06's median error in a coupling's size was 7%, with 65 within 30%. DD-PBE0's was 7%, r²SCAN's 10% and PBEsol's 19%. HSE06's median error in 16 measured quadrupole couplings' sizes was 8%, and 58 of 71 centres had the point group of their source's model. Signs weren't checked, and many of the measured values were read from abstracts or from others' tables. Another 8 measured centres have no finished calculation.", "known_error": "In tests in HSE06 on a few centres, the largest coupling of the atom with the most spin changed by up to 7% in a cell twice as large (5 centres, in SiC, AlN, Si₃N₄ and HfO₂), by up to 3% with a higher cutoff and finer grids (9 centres), and by under 1% when relaxed further (10). In the first two of those tests, weaker couplings changed by up to 11% and 6%. All of those were at the Γ point. For five more centres in smaller cells of InGaZnO₄, In₂O₃ and ZnO, three of them at a mean-value point, the higher cutoff and finer grids changed none by over 4%. In narrower gaps the spin reaches further, and the errors are larger: for Se⁺ in Si, in PBEsol, 512 sites on a mesh changed the nearest Si's coupling by about 20%, and a weaker one by over a factor of two. Each PAW file was tested on a few small radicals or free ions, against all-electron X2C in PySCF in the same functional, with the coupling's operator by our own code. Each isotope below has VASP's error in a for the worst test with s-like spin, and for the worst with pure p or d spin, whose a comes from polarisation alone, where there was such a test. Those errors are percentages of the all-electron HSE06 value, and a positive one lies on the side away from zero. With p or d spin, much of r²SCAN's and PBEsol's difference from HSE06 in a is this error in the core's treatment, so b and the atoms' spins compare the functionals more fairly. The field gradients weren't tested in that way. Quadrupole couplings of B, Zn, Ga, Ge and In may be somewhat off. Searching 61 defects again, with three times the random moves, found a lower state at 7 of their 183 stable charges (4%).", "definitions": "Couplings are for H = S·A·I, with the state's whole spin S, and include the sign of the isotope's magnetic moment. The isotropic part a is the contact term. The axial part b is half of the dipolar principal value of largest size, so an axial tensor has a + 2b along its axis and a − b across it. At g = 2, 28.0 MHz splits a line by 1 mT. Vzz is the electric field gradient's principal value of largest size, and η is |Vxx − Vyy|/|Vzz|. In the methods other than HSE06, b and Vzz are from the principal values whose axes lie nearest to HSE06's. An atom's spin is the net spin, in electrons, of all the space that is nearer to it than to any other atom, so a vacancy's is shared among its neighbours. The parts by angular momentum are those within its PAW sphere, which misses much of a diffuse orbital and can take in some of a neighbour's. Places are in Å from the defect's middle. They and the axes are in the Cartesian frame of the primitive cell below. A small v is a vacancy.", "structure_in_HSE06": {"in_words": "One C lies 0.74 Å from a 4-fold site of Si, with 3 N at 1.34 to 1.44 Å. One B lies on a 4-fold site of Si, with 4 N at 1.56 to 1.80 Å. Those two atoms are 2.82 Å apart.", "atoms_as_element_x_y_z_spin": ["C 0.80 0.89 0.75 0.00", "B -0.80 -0.89 -0.74 0.00", "N 0.02 -0.20 0.71 0.00", "N 1.20 1.51 -0.45 0.00", "N 1.18 1.50 1.99 0.00", "N -0.02 -0.46 -2.02 0.00", "N -0.91 -2.46 -0.64 0.00", "N -2.24 -0.25 -0.69 0.00", "N 2.96 -0.51 0.78 0.78"]}, "spin_on_all_atoms_by_element": {"HSE06": {"B": 0.0, "C": 0.0, "N": 0.98, "Si": 0.02}, "DD-PBE0": {"B": 0.0, "C": 0.0, "N": 0.98, "Si": 0.02}, "r²SCAN": {"B": 0.0, "C": 0.0, "N": 0.99, "Si": 0.01}, "PBEsol": {"B": 0.0, "C": 0.0, "N": 0.97, "Si": 0.03}}, "isotopes": {"¹³C": {"I": "1/2", "γ/2π_MHz/T": 10.708, "natural_abundance_percent": 1.07, "tests_on_radicals": {"with s-like spin": {"all_electron_a_in_HSE06_MHz": 288, "VASP's_error_percent": {"HSE06": 1, "r²SCAN": 9, "PBEsol": 5}}, "with pure p spin": {"all_electron_a_in_HSE06_MHz": 83.2, "VASP's_error_percent": {"HSE06": 5, "r²SCAN": 40, "PBEsol": 19}}, "VASP's_error_in_b_in_HSE06_percent": 3}}, "¹¹B": {"I": "3/2", "γ/2π_MHz/T": 13.663, "Q_barn": 0.04059, "natural_abundance_percent": 80.1, "tests_on_radicals": {"with s-like spin": {"all_electron_a_in_HSE06_MHz": 375, "VASP's_error_percent": {"HSE06": 1, "r²SCAN": 2, "PBEsol": 4}}, "with pure p spin": {"all_electron_a_in_HSE06_MHz": -22.0, "VASP's_error_percent": {"HSE06": 99, "r²SCAN": -81, "PBEsol": 5}}, "VASP's_error_in_b_in_HSE06_percent": 2}}, "¹⁴N": {"I": "1", "γ/2π_MHz/T": 3.078, "Q_barn": 0.02044, "natural_abundance_percent": 99.632, "tests_on_radicals": {"with s-like spin": {"all_electron_a_in_HSE06_MHz": 127, "VASP's_error_percent": {"HSE06": 2, "r²SCAN": 13, "PBEsol": 5}}, "with pure p spin": {"all_electron_a_in_HSE06_MHz": 26.2, "VASP's_error_percent": {"HSE06": 6, "r²SCAN": 67, "PBEsol": 22}}, "VASP's_error_in_b_in_HSE06_percent": 3}}, "²⁹Si": {"I": "1/2", "γ/2π_MHz/T": -8.465, "natural_abundance_percent": 4.6832, "tests_on_radicals": {"with s-like spin": {"all_electron_a_in_HSE06_MHz": -416, "VASP's_error_percent": {"HSE06": 1, "r²SCAN": -5, "PBEsol": 2}}, "with pure p spin": {"all_electron_a_in_HSE06_MHz": -145, "VASP's_error_percent": {"HSE06": 3, "r²SCAN": -15, "PBEsol": 8}}, "VASP's_error_in_b_in_HSE06_percent": -1}}}, "about_the_shells": "No symmetry was imposed on the runs. The approximate point group has those of the crystal's operations that keep the nearby atoms within 0.07 Å (0.2 Å in a flexible network, if its bonds match), and the main spins and their couplings within 15%, in HSE06 or on a mesh if one was run. Spins and tensors are averaged over it, since the supercell and its k-point often have less symmetry than the defect. Where they split like nuclei by more than that, the group found is too low. A shell is the nuclei of one element that lie about as far from the defect's middle and whose principal values match within about 5% of the largest, by symmetry or by chance. Its values are their mean, and its place, neighbours and axis are those of one of them. Only the defect's own atoms, those with the most spin and the most strongly coupled are given, and none that lies nearly as close to the defect's image in the next cell. The values are for one frozen structure, whose spin can be gathered on fewer atoms than ESR finds. A real centre that hops or tunnels between like distortions shows their average, and one on another of the host's sites may differ.", "approximate_point_group": "C1", "shells": [{"nucleus": "¹³C", "count": 1, "role": "the defect's own", "place_Å": "0.80 0.89 0.75", "from_the_nearest_atom_with_the_most_spin_Å": 2.57, "neighbours": "3 N at 1.34 to 1.44 Å", "spin_on_each_atom": {"HSE06": -0.001, "DD-PBE0": -0.001, "r²SCAN": -0.001, "PBEsol": -0.001}, "spin_in_its_sphere_in_HSE06": {"p": 0.001}, "isotropic_a_MHz": {"HSE06": 0.23, "DD-PBE0": 0.22, "r²SCAN": 0.35, "PBEsol": 0.07}, "core's_part_of_a_in_HSE06_MHz": -0.16, "axial_b_MHz": {"HSE06": 0.86, "DD-PBE0": 0.86, "r²SCAN": 0.84, "PBEsol": 0.68}, "principal_values_in_HSE06_MHz": [1.96, -0.79, -0.47], "axis_of_b_in_HSE06": "0.84 -0.55 0.01"}, {"nucleus": "¹¹B", "count": 1, "role": "the defect's own", "place_Å": "-0.80 -0.89 -0.75", "from_the_nearest_atom_with_the_most_spin_Å": 4.08, "neighbours": "4 N at 1.56 to 1.80 Å", "spin_on_each_atom": {"HSE06": 0.0, "DD-PBE0": 0.0, "r²SCAN": 0.0, "PBEsol": 0.0}, "isotropic_a_MHz": {"HSE06": -0.03, "DD-PBE0": -0.03, "r²SCAN": -0.03, "PBEsol": -0.13}, "core's_part_of_a_in_HSE06_MHz": -0.01, "axial_b_MHz": {"HSE06": 0.3, "DD-PBE0": 0.3, "r²SCAN": 0.29, "PBEsol": 0.26}, "principal_values_in_HSE06_MHz": [0.58, -0.35, -0.32], "axis_of_b_in_HSE06": "0.95 0.07 0.30", "quadrupole_coupling_eQVzz/h_MHz": {"HSE06": 1.61, "DD-PBE0": 1.61, "r²SCAN": 1.6, "PBEsol": 1.47}, "η_in_HSE06": 0.12}, {"nucleus": "¹⁴N", "count": 1, "role": "the one with the most spin in HSE06", "place_Å": "2.96 -0.51 0.78", "neighbours": "2 Si at 1.72 Å", "spin_on_each_atom": {"HSE06": 0.782, "DD-PBE0": 0.783, "r²SCAN": 0.753, "PBEsol": 0.651}, "spin_in_its_sphere_in_HSE06": {"s": 0.018, "p": 0.509}, "isotropic_a_MHz": {"HSE06": 24.3, "DD-PBE0": 23.8, "r²SCAN": 46.7, "PBEsol": 16.8}, "core's_part_of_a_in_HSE06_MHz": -36.8, "axial_b_MHz": {"HSE06": 37.3, "DD-PBE0": 37.4, "r²SCAN": 36.6, "PBEsol": 30.9}, "principal_values_in_HSE06_MHz": [98.8, -13.4, -12.7], "axis_of_b_in_HSE06": "0.00 -0.01 1.00", "quadrupole_coupling_eQVzz/h_MHz": {"HSE06": 5.16, "DD-PBE0": 5.17, "r²SCAN": 4.91, "PBEsol": 4.15}, "η_in_HSE06": 0.65}, {"nucleus": "²⁹Si", "count": 1, "place_Å": "4.50 0.25 0.78", "from_the_nearest_atom_with_the_most_spin_Å": 1.72, "neighbours": "4 N at 1.72 to 1.73 Å", "spin_on_each_atom": {"HSE06": 0.008, "DD-PBE0": 0.008, "r²SCAN": 0.004, "PBEsol": 0.009}, "spin_in_its_sphere_in_HSE06": {"s": -0.004, "p": -0.006, "d": 0.009}, "isotropic_a_MHz": {"HSE06": 32.3, "DD-PBE0": 32.2, "r²SCAN": 32.5, "PBEsol": 25.4}, "axial_b_MHz": {"HSE06": 0.57, "DD-PBE0": 0.57, "r²SCAN": 0.47, "PBEsol": 0.7}, "principal_values_in_HSE06_MHz": [33.5, 32.1, 31.4], "axis_of_b_in_HSE06": "-0.31 0.95 0.01"}, {"nucleus": "²⁹Si", "count": 1, "place_Å": "2.70 -2.21 0.77", "from_the_nearest_atom_with_the_most_spin_Å": 1.72, "neighbours": "4 N at 1.72 to 1.73 Å", "spin_on_each_atom": {"HSE06": 0.011, "DD-PBE0": 0.011, "r²SCAN": 0.007, "PBEsol": 0.011}, "spin_in_its_sphere_in_HSE06": {"s": -0.003, "p": -0.006, "d": 0.01}, "isotropic_a_MHz": {"HSE06": 30.5, "DD-PBE0": 30.4, "r²SCAN": 30.9, "PBEsol": 23.6}, "axial_b_MHz": {"HSE06": 0.69, "DD-PBE0": 0.69, "r²SCAN": 0.68, "PBEsol": 0.75}, "principal_values_in_HSE06_MHz": [31.9, 30.4, 29.3]}, {"nucleus": "¹⁴N", "count": 1, "place_Å": "2.85 -0.41 3.54", "from_the_nearest_atom_with_the_most_spin_Å": 2.76, "neighbours": "3 Si at 1.74 to 1.75 Å", "spin_on_each_atom": {"HSE06": 0.067, "DD-PBE0": 0.066, "r²SCAN": 0.075, "PBEsol": 0.092}, "spin_in_its_sphere_in_HSE06": {"s": 0.003, "p": 0.049}, "isotropic_a_MHz": {"HSE06": 6.54, "DD-PBE0": 6.5, "r²SCAN": 8.31, "PBEsol": 5.34}, "core's_part_of_a_in_HSE06_MHz": -3.72, "axial_b_MHz": {"HSE06": 3.93, "DD-PBE0": 3.9, "r²SCAN": 4.42, "PBEsol": 4.93}, "principal_values_in_HSE06_MHz": [14.4, 2.62, 2.61], "axis_of_b_in_HSE06": "-0.05 0.03 1.00", "quadrupole_coupling_eQVzz/h_MHz": {"HSE06": -1.93, "DD-PBE0": -1.94, "r²SCAN": -1.85, "PBEsol": -1.59}, "η_in_HSE06": 0.19}, {"nucleus": "¹⁴N", "count": 1, "place_Å": "2.83 -0.41 -1.99", "from_the_nearest_atom_with_the_most_spin_Å": 2.78, "neighbours": "3 Si at 1.75 to 1.76 Å", "spin_on_each_atom": {"HSE06": 0.067, "DD-PBE0": 0.067, "r²SCAN": 0.077, "PBEsol": 0.094}, "spin_in_its_sphere_in_HSE06": {"s": 0.003, "p": 0.049}, "isotropic_a_MHz": {"HSE06": 6.22, "DD-PBE0": 6.19, "r²SCAN": 7.94, "PBEsol": 4.99}, "core's_part_of_a_in_HSE06_MHz": -3.75, "axial_b_MHz": {"HSE06": 3.95, "DD-PBE0": 3.92, "r²SCAN": 4.47, "PBEsol": 5.06}, "principal_values_in_HSE06_MHz": [14.1, 2.28, 2.27], "axis_of_b_in_HSE06": "0.05 -0.03 1.00", "quadrupole_coupling_eQVzz/h_MHz": {"HSE06": -1.95, "DD-PBE0": -1.96, "r²SCAN": -1.86, "PBEsol": -1.59}, "η_in_HSE06": 0.22}, {"nucleus": "¹⁴N", "count": 1, "place_Å": "5.33 -0.18 2.24", "from_the_nearest_atom_with_the_most_spin_Å": 2.8, "neighbours": "3 Si at 1.73 Å", "spin_on_each_atom": {"HSE06": 0.015, "DD-PBE0": 0.015, "r²SCAN": 0.017, "PBEsol": 0.02}, "spin_in_its_sphere_in_HSE06": {"s": 0.001, "p": 0.012}, "isotropic_a_MHz": {"HSE06": 1.32, "DD-PBE0": 1.34, "r²SCAN": 1.52, "PBEsol": 0.68}, "core's_part_of_a_in_HSE06_MHz": -0.89, "axial_b_MHz": {"HSE06": 1.11, "DD-PBE0": 1.11, "r²SCAN": 1.2, "PBEsol": 1.24}, "principal_values_in_HSE06_MHz": [3.54, 0.23, 0.2], "axis_of_b_in_HSE06": "0.74 0.34 0.57", "quadrupole_coupling_eQVzz/h_MHz": {"HSE06": -2.33, "DD-PBE0": -2.34, "r²SCAN": -2.25, "PBEsol": -2.15}, "η_in_HSE06": 0.08}], "agreement_between_methods": {"about": "Each is against HSE06. The overlap is 1 − Σ|s − s′|/Σ(|s| + |s′|) over all atoms, and is 1 where their spins are the same. The counts and the mean are over the shells above that have a principal value of 5 MHz or more in HSE06, and the mean is of the changes' sizes, in the principal value whose axis lies nearest to that of HSE06's largest. DD-PBE0 has nearly HSE06's share of exact exchange in this host, so their agreement is little test.", "DD-PBE0": {"overlap_of_the_atoms'_spins": 1.0, "shells_with_the_same_sign_of_a": "5 of 5", "same_strongest_shell": true, "mean_change_in_the_largest_principal_value_percent": 0}, "r²SCAN": {"overlap_of_the_atoms'_spins": 0.96, "shells_with_the_same_sign_of_a": "5 of 5", "same_strongest_shell": true, "mean_change_in_the_largest_principal_value_percent": 12}, "PBEsol": {"overlap_of_the_atoms'_spins": 0.87, "shells_with_the_same_sign_of_a": "5 of 5", "same_strongest_shell": true, "mean_change_in_the_largest_principal_value_percent": 15}}, "host_crystal": {"space_group": "P6_3/m", "primitive_cell_Å": ["0.0000 0.0000 -2.9061", "3.8027 -6.5865 0.0000", "-7.6055 0.0000 0.0000"], "supercell_matrix": [[0, 2, 1], [0, 1, -1], [-4, -1, 0]], "nearest_image_Å": 13.2}, "run_times": ["a rough start in PBEsol or PBEsol+U, an HSE06 relaxation, and the couplings in HSE06 and then in the three other methods, in VASP (168 atoms): 3,455 s on 16 vCPUs (AMD EPYC)."]}